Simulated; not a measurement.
{"material": "amorphous Be₀.₈Al₀.₂O₁.₁ on Si", "family": "amorphous insulators on silicon, germanium and other cubic channels", "design": {"channel": "Si", "host": "Be", "guest": "Al", "share": 0.2, "nitrogen": 0}, "what": "one periodic stack of amorphous Be₀.₈Al₀.₂O₁.₁ and Si(001), with two interfaces", "formula": "Al16Be64O104Si88", "method": "A stack is periodic, with two abrupt interfaces on Si(001), and has no native oxide, interlayer, hydrogen or fixed charge. The insulator has just enough extra anions to take the electrons of the faces' cut bonds. The insulator was melted and quenched between the faces by the learned potential PET-MAD, with every mass set to 25 u, under restraints that keep the channel whole, its back bonds free of anions, the anions apart and the film unpolarised. Then r²SCAN relaxed it for up to about eight steps at one k-point, with the channel's inner planes held, and lined up the two sides by the potentials at their atoms. The insulator's edges are medians over 6 cells of the glass alone, which PET-MAD quenched and r²SCAN relaxed. They are from PBE0 with 1/ε∞ of exact exchange, in one snapshot of PET-MAD's zero-point and 300 K vibrations. The channel's edges are HSE06's at r²SCAN's lattice, with the valence edge raised as spin–orbit coupling raises r²SCAN's. The code is our DFT code, but for the channel's lattice and spin–orbit shift and the glass's ε∞, which are VASP's.", "check_against_measurements": {"summary": "This method failed its check, against internal photoemission from one group on 12 channels and photoemission from seven groups on silicon. Between channels, a change in the insulator's conduction edge over the channel's valence edge was 0.68 eV off (root mean square), where 0.5 was allowed and predicting no change gives 0.70. A change of insulator was 0.69 eV off for electrons, against 0.64, and 0.87 for holes, against 0.92. Without silica, both were about twice as far off as predicting no change. Against internal photoemission, the conduction edges of insulators other than silica lay 0.5 eV too low on silicon, on average, and 0.5 eV too high on germanium. Barriers for holes were 0.7 eV too high on average, and Al₂O₃'s and HfO₂'s on silicon 0.9 to 2.3 eV too high. Nine of the alloy channels weren't compared, SiGe among them. The channel's gap, which the barrier for electrons subtracts, is unchecked, as are the density, the permittivity and the bonds.", "properties": {}}, "caveats": ["The potential feels no long-range field, and it sets where the ions near the interface end up, and so the interface's dipole. Melting eight pairs again in r²SCAN moved their mean barriers by up to 0.7 eV, and the standard errors leave that out.", "A stack has a gap if r²SCAN gives it over 0.3 eV at its one k-point. The others are averaged in, and the mean is unsound if they are the majority.", "By our own rule, a cell is partly crystallised if its cations' strongest Bragg peak is over half a perfect crystal's. Glassy ones have 0.15 to 0.4 of it, and some lie between.", "The hybrid's gaps of these glasses can miss those of real films by about 2 eV either way. Silica's is 9.9 eV against a measured 8.9 (Afanas'ev and Stesmans, 2000)."], "this_stack": {"electron_barrier_ev": 1.732, "hole_barrier_ev": 5.151, "r2scan_gap_at_one_k_point_ev": 0.14}, "mean_of_all_stacks": {"electron_barrier_ev": 2.09, "hole_barrier_ev": 4.794, "percent_with_a_gap": 80.0}, "partly_crystallised": false, "strongest_bragg_peak_of_the_cations": 0.178, "mean_atom_of_the_channel_faces": {"bonds_to_insulator_anions": 1.938, "bonds_to_insulator_cations": 0.0, "bonds_along_the_face": 0.0, "share_with_under_four_bonds": 0.062}, "largest_force_left_ev_angstrom": 0.099, "quench_ps": 14.4, "structure_from_learned_potential": {"lattice_angstrom": [[10.88, 0.0, 0.0], [0.0, 10.88, 0.0], [0.0, 0.0, 31.436]], "sites_fractional": [["Si", 0.9966, 0.9833, 0.4373], ["Si", 0.2645, 0.2756, 0.4318], ["Si", 0.0288, 0.5131, 0.4322], ["Si", 0.2302, 0.7225, 0.4363], ["Si", 0.5239, 0.0105, 0.4362], ["Si", 0.7189, 0.2305, 0.4393], ["Si", 0.4746, 0.4773, 0.4395], ["Si", 0.7804, 0.7845, 0.4362], ["Si", 0.1324, 0.381, 0.3852], ["Si", 0.3758, 0.1212, 0.3938], ["Si", 0.1276, 0.8704, 0.3917], ["Si", 0.3777, 0.6228, 0.3925], ["Si", 0.6195, 0.3744, 0.3937], ["Si", 0.8786, 0.1298, 0.3959], ["Si", 0.633, 0.8781, 0.3903], ["Si", 0.8764, 0.6261, 0.3941], ["Si", 0.9989, 0.2501, 0.3478], ["Si", 0.2505, 0.9992, 0.3484], ["Si", 0.9995, 0.7485, 0.3475], ["Si", 0.2575, 0.5062, 0.3446], ["Si", 0.4984, 0.2489, 0.3481], ["Si", 0.756, 0.0065, 0.3477], ["Si", 0.5026, 0.7506, 0.3485], ["Si", 0.7488, 0.5001, 0.3497], ["Si", 0.125, 0.125, 0.3028], ["Si", 0.375, 0.375, 0.3028], ["Si", 0.125, 0.625, 0.3028], ["Si", 0.375, 0.875, 0.3028], ["Si", 0.625, 0.125, 0.3028], ["Si", 0.875, 0.375, 0.3028], ["Si", 0.625, 0.625, 0.3028], ["Si", 0.875, 0.875, 0.3028], ["Si", 0.0, 0.0, 0.2596], ["Si", 0.25, 0.25, 0.2596], ["Si", 0.0, 0.5, 0.2596], ["Si", 0.25, 0.75, 0.2596], ["Si", 0.5, 0.0, 0.2596], ["Si", 0.75, 0.25, 0.2596], ["Si", 0.5, 0.5, 0.2596], ["Si", 0.75, 0.75, 0.2596], ["Si", 0.125, 0.375, 0.2163], ["Si", 0.375, 0.125, 0.2163], ["Si", 0.125, 0.875, 0.2163], ["Si", 0.375, 0.625, 0.2163], ["Si", 0.625, 0.375, 0.2163], ["Si", 0.875, 0.125, 0.2163], ["Si", 0.625, 0.875, 0.2163], ["Si", 0.875, 0.625, 0.2163], ["Si", 0.0, 0.25, 0.173], ["Si", 0.25, 0.0, 0.173], ["Si", 0.0, 0.75, 0.173], ["Si", 0.25, 0.5, 0.173], ["Si", 0.5, 0.25, 0.173], ["Si", 0.75, 0.0, 0.173], ["Si", 0.5, 0.75, 0.173], ["Si", 0.75, 0.5, 0.173], ["Si", 0.125, 0.125, 0.1298], ["Si", 0.375, 0.375, 0.1298], ["Si", 0.125, 0.625, 0.1298], ["Si", 0.375, 0.875, 0.1298], ["Si", 0.625, 0.125, 0.1298], ["Si", 0.875, 0.375, 0.1298], ["Si", 0.625, 0.625, 0.1298], ["Si", 0.875, 0.875, 0.1298], ["Si", 0.0016, 0.0024, 0.0863], ["Si", 0.2511, 0.2459, 0.0866], ["Si", 0.006, 0.4996, 0.0888], ["Si", 0.2499, 0.7471, 0.0872], ["Si", 0.4986, 0.0031, 0.0851], ["Si", 0.7484, 0.2497, 0.0868], ["Si", 0.5003, 0.5038, 0.0864], ["Si", 0.7476, 0.7503, 0.087], ["Si", 0.13, 0.3772, 0.0453], ["Si", 0.3749, 0.1276, 0.0408], ["Si", 0.1269, 0.8732, 0.0455], ["Si", 0.3742, 0.6272, 0.042], ["Si", 0.6263, 0.3772, 0.045], ["Si", 0.8812, 0.1365, 0.0421], ["Si", 0.6166, 0.8699, 0.0416], ["Si", 0.8847, 0.629, 0.0488], ["Si", 0.9798, 0.2941, 0.0003], ["Si", 0.2568, 0.9838, 0.0011], ["Si", 0.9854, 0.7662, 0.0029], ["Si", 0.2754, 0.4741, 0.0011], ["Si", 0.4908, 0.2707, 0.9996], ["Si", 0.782, 0.9705, 0.0121], ["Si", 0.4655, 0.7749, 0.996], ["Si", 0.7714, 0.496, 0.0083], ["Be", 0.2591, 0.4273, 0.7815], ["Be", 0.001, 0.4968, 0.6479], ["O", 0.4158, 0.5438, 0.5616], ["O", 0.3027, 0.1976, 0.5448], ["O", 0.9855, 0.0788, 0.9034], ["O", 0.244, 0.7447, 0.916], ["O", 0.8113, 0.4885, 0.8665], ["O", 0.8977, 0.2186, 0.6888], ["Be", 0.0683, 0.1065, 0.9418], ["Be", 0.149, 0.6466, 0.9379], ["Be", 0.5272, 0.5585, 0.5302], ["O", 0.4804, 0.4436, 0.6338], ["O", 0.4164, 0.8822, 0.8854], ["O", 0.4821, 0.6892, 0.8528], ["O", 0.6782, 0.8574, 0.5672], ["Be", 0.2412, 0.4869, 0.9064], ["O", 0.4308, 0.0505, 0.7527], ["O", 0.4623, 0.004, 0.5891], ["O", 0.2546, 0.4111, 0.7326], ["Be", 0.4808, 0.4467, 0.9034], ["Be", 0.919, 0.118, 0.7233], ["O", 0.7672, 0.2329, 0.9016], ["Al", 0.3092, 0.2256, 0.8693], ["Be", 0.6907, 0.496, 0.6984], ["O", 0.0836, 0.1044, 0.5598], ["O", 0.4701, 0.0252, 0.672], ["O", 0.5672, 0.2135, 0.9615], ["O", 0.2883, 0.7649, 0.4809], ["Be", 0.3299, 0.0734, 0.5675], ["O", 0.7419, 0.2863, 0.4866], ["O", 0.005, 0.3586, 0.625], ["Al", 0.3722, 0.8691, 0.51], ["O", 0.5038, 0.7111, 0.9497], ["O", 0.6593, 0.5993, 0.5504], ["O", 0.5237, 0.5291, 0.4837], ["Al", 0.739, 0.7322, 0.5338], ["O", 0.1705, 0.6457, 0.7409], ["O", 0.2421, 0.6823, 0.5974], ["O", 0.0091, 0.3813, 0.8845], ["Be", 0.0691, 0.3044, 0.8401], ["Be", 0.2325, 0.307, 0.5618], ["O", 0.9988, 0.4124, 0.7376], ["Be", 0.3584, 0.7576, 0.6806], ["Be", 0.7374, 0.487, 0.5591], ["O", 0.1095, 0.3563, 0.5417], ["Be", 0.9387, 0.8547, 0.5813], ["O", 0.5807, 0.0777, 0.891], ["Al", 0.1258, 0.3139, 0.7271], ["O", 0.878, 0.9796, 0.5638], ["Be", 0.5599, 0.1061, 0.5879], ["Be", 0.3697, 0.9854, 0.6311], ["Be", 0.8742, 0.8918, 0.7436], ["Be", 0.741, 0.9849, 0.5564], ["O", 0.2006, 0.741, 0.8189], ["O", 0.9764, 0.8057, 0.7674], ["Be", 0.054, 0.912, 0.7889], ["O", 0.4361, 0.7866, 0.5553], ["Be", 0.9368, 0.6146, 0.5723], ["Al", 0.1796, 0.1031, 0.5128], ["O", 0.9772, 0.5619, 0.8065], ["O", 0.0426, 0.0787, 0.6435], ["O", 0.1585, 0.1796, 0.8448], ["O", 0.968, 0.7283, 0.8577], ["O", 0.2036, 0.5206, 0.959], ["O", 0.1671, 0.0356, 0.9649], ["O", 0.138, 0.3848, 0.8044], ["Be", 0.6695, 0.4989, 0.8674], ["O", 0.4806, 0.9447, 0.4795], ["Al", 0.397, 0.7028, 0.9014], ["O", 0.2593, 0.0689, 0.6165], ["O", 0.0139, 0.6149, 0.6138], ["Be", 0.9479, 0.6902, 0.6559], ["O", 0.5668, 0.641, 0.7689], ["Be", 0.1556, 0.5989, 0.6212], ["O", 0.3861, 0.3774, 0.9875], ["O", 0.0493, 0.2491, 0.9564], ["O", 0.245, 0.058, 0.6987], ["O", 0.0671, 0.0292, 0.4793], ["Be", 0.1031, 0.1328, 0.8026], ["Be", 0.5735, 0.1244, 0.6687], ["O", 0.4693, 0.8162, 0.714], ["O", 0.3192, 0.8511, 0.6465], ["Be", 0.2339, 0.5458, 0.7063], ["O", 0.3685, 0.8872, 0.9857], ["Be", 0.3826, 0.4531, 0.5973], ["O", 0.9997, 0.4257, 0.4724], ["O", 0.1789, 0.2398, 0.4741], ["O", 0.703, 0.5961, 0.9795], ["Al", 0.6995, 0.0745, 0.7546], ["O", 0.7356, 0.9116, 0.7576], ["Be", 0.7622, 0.2523, 0.6893], ["Al", 0.9713, 0.3575, 0.5694], ["O", 0.2325, 0.3394, 0.9016], ["Be", 0.3784, 0.0573, 0.7081], ["Be", 0.485, 0.8285, 0.8398], ["O", 0.8608, 0.8284, 0.6331], ["O", 0.9335, 0.979, 0.7102], ["O", 0.0816, 0.8824, 0.6067], ["O", 0.931, 0.2532, 0.8288], ["Be", 0.0652, 0.0299, 0.8643], ["Be", 0.8947, 0.4957, 0.7209], ["Be", 0.9472, 0.0994, 0.556], ["Be", 0.1192, 0.0317, 0.6002], ["O", 0.8794, 0.8745, 0.992], ["O", 0.8442, 0.1315, 0.7649], ["O", 0.4032, 0.2433, 0.8182], ["O", 0.5718, 0.4536, 0.8304], ["Al", 0.9726, 0.558, 0.8638], ["O", 0.7029, 0.3726, 0.6712], ["O", 0.5759, 0.1939, 0.6268], ["Be", 0.067, 0.7384, 0.7302], ["O", 0.1845, 0.94, 0.771], ["Be", 0.8517, 0.1153, 0.8898], ["Be", 0.4715, 0.5455, 0.6674], ["O", 0.3346, 0.0845, 0.8955], ["O", 0.9084, 0.5642, 0.6784], ["Be", 0.5279, 0.673, 0.7234], ["O", 0.8069, 0.0546, 0.8484], ["Be", 0.7226, 0.8346, 0.6181], ["O", 0.5889, 0.5904, 0.689], ["Al", 0.7308, 0.2437, 0.5387], ["Al", 0.6528, 0.0312, 0.8444], ["Al", 0.4805, 0.5813, 0.812], ["O", 0.7771, 0.7018, 0.7987], ["Be", 0.0026, 0.2267, 0.6546], ["O", 0.8908, 0.7359, 0.5554], ["O", 0.1208, 0.5818, 0.8895], ["Al", 0.8569, 0.3337, 0.8711], ["O", 0.3299, 0.5412, 0.7975], ["Be", 0.6027, 0.2121, 0.9129], ["O", 0.0117, 0.0262, 0.815], ["O", 0.1248, 0.6203, 0.449], ["Be", 0.5228, 0.8886, 0.6739], ["O", 0.7644, 0.5095, 0.7403], ["O", 0.6058, 0.1195, 0.7986], ["Be", 0.4581, 0.0169, 0.8965], ["Be", 0.0949, 0.3463, 0.4932], ["Be", 0.7114, 0.6073, 0.7707], ["O", 0.6235, 0.1168, 0.4497], ["O", 0.8864, 0.8854, 0.4503], ["Be", 0.0294, 0.4558, 0.7829], ["Al", 0.1306, 0.7527, 0.8704], ["Be", 0.1862, 0.12, 0.6584], ["O", 0.1539, 0.5091, 0.6615], ["Be", 0.2101, 0.8124, 0.6145], ["O", 0.62, 0.8801, 0.8311], ["O", 0.0375, 0.7755, 0.6836], ["Be", 0.6115, 0.6077, 0.9447], ["O", 0.6727, 0.3642, 0.5731], ["Be", 0.2633, 0.8547, 0.7999], ["Be", 0.5022, 0.331, 0.8402], ["O", 0.3594, 0.6175, 0.6872], ["O", 0.368, 0.3727, 0.4503], ["Be", 0.5285, 0.866, 0.5836], ["O", 0.0393, 0.7054, 0.9615], ["O", 0.6645, 0.147, 0.705], ["O", 0.4021, 0.8557, 0.7983], ["O", 0.873, 0.3949, 0.9885], ["Be", 0.4664, 0.1423, 0.7898], ["Be", 0.227, 0.6393, 0.7866], ["O", 0.6049, 0.5126, 0.9101], ["O", 0.4881, 0.3069, 0.8887], ["O", 0.3732, 0.5355, 0.9018], ["Be", 0.1781, 0.0492, 0.74], ["O", 0.1566, 0.9216, 0.8706], ["O", 0.8822, 0.2269, 0.5576], ["Al", 0.6103, 0.3521, 0.6252], ["Be", 0.9212, 0.7006, 0.8082], ["Be", 0.0995, 0.3286, 0.9172], ["Be", 0.1699, 0.3736, 0.6401], ["Be", 0.8887, 0.12, 0.8127], ["Al", 0.9887, 0.9204, 0.6592], ["O", 0.1468, 0.2611, 0.6731], ["O", 0.2759, 0.9795, 0.5328], ["O", 0.2649, 0.378, 0.6032], ["O", 0.7195, 0.7461, 0.4808], ["O", 0.5944, 0.843, 0.6367], ["Be", 0.7054, 0.8229, 0.7974], ["O", 0.1079, 0.1675, 0.7544], ["Be", 0.3601, 0.6714, 0.5694], ["O", 0.8782, 0.4892, 0.5616], ["Be", 0.4422, 0.9049, 0.7564], ["Be", 0.2827, 0.9499, 0.8889], ["O", 0.6631, 0.1038, 0.5546]]}, "structure_after_r2scan": {"lattice_angstrom": [[10.88, 0.0, 0.0], [0.0, 10.88, 0.0], [0.0, 0.0, 31.436]], "sites_fractional": [["Si", 0.9907, 0.9822, 0.4332], ["Si", 0.2608, 0.2749, 0.4285], ["Si", 0.0247, 0.5116, 0.4282], ["Si", 0.2258, 0.7211, 0.4323], ["Si", 0.5197, 0.0084, 0.433], ["Si", 0.7147, 0.2285, 0.4351], ["Si", 0.471, 0.4761, 0.4354], ["Si", 0.7762, 0.7825, 0.4328], ["Si", 0.1291, 0.3795, 0.3827], ["Si", 0.3714, 0.1193, 0.3924], ["Si", 0.1246, 0.8701, 0.3896], ["Si", 0.3757, 0.6231, 0.3907], ["Si", 0.6169, 0.3736, 0.3915], ["Si", 0.8757, 0.1299, 0.3941], ["Si", 0.6294, 0.8762, 0.3882], ["Si", 0.8719, 0.6241, 0.3924], ["Si", 0.997, 0.2482, 0.3462], ["Si", 0.2485, 0.9977, 0.347], ["Si", 0.9972, 0.7466, 0.3465], ["Si", 0.2564, 0.5052, 0.3435], ["Si", 0.496, 0.2469, 0.3471], ["Si", 0.7542, 0.0052, 0.3466], ["Si", 0.5008, 0.7492, 0.347], ["Si", 0.7469, 0.4986, 0.3481], ["Si", 0.125, 0.125, 0.3028], ["Si", 0.375, 0.375, 0.3028], ["Si", 0.125, 0.625, 0.3028], ["Si", 0.375, 0.875, 0.3028], ["Si", 0.625, 0.125, 0.3028], ["Si", 0.875, 0.375, 0.3028], ["Si", 0.625, 0.625, 0.3028], ["Si", 0.875, 0.875, 0.3028], ["Si", 0.0, 0.0, 0.2596], ["Si", 0.25, 0.25, 0.2596], ["Si", 0.0, 0.5, 0.2596], ["Si", 0.25, 0.75, 0.2596], ["Si", 0.5, 0.0, 0.2596], ["Si", 0.75, 0.25, 0.2596], ["Si", 0.5, 0.5, 0.2596], ["Si", 0.75, 0.75, 0.2596], ["Si", 0.125, 0.375, 0.2163], ["Si", 0.375, 0.125, 0.2163], ["Si", 0.125, 0.875, 0.2163], ["Si", 0.375, 0.625, 0.2163], ["Si", 0.625, 0.375, 0.2163], ["Si", 0.875, 0.125, 0.2163], ["Si", 0.625, 0.875, 0.2163], ["Si", 0.875, 0.625, 0.2163], ["Si", 0.0, 0.25, 0.173], ["Si", 0.25, 0.0, 0.173], ["Si", 0.0, 0.75, 0.173], ["Si", 0.25, 0.5, 0.173], ["Si", 0.5, 0.25, 0.173], ["Si", 0.75, 0.0, 0.173], ["Si", 0.5, 0.75, 0.173], ["Si", 0.75, 0.5, 0.173], ["Si", 0.125, 0.125, 0.1298], ["Si", 0.375, 0.375, 0.1298], ["Si", 0.125, 0.625, 0.1298], ["Si", 0.375, 0.875, 0.1298], ["Si", 0.625, 0.125, 0.1298], ["Si", 0.875, 0.375, 0.1298], ["Si", 0.625, 0.625, 0.1298], ["Si", 0.875, 0.875, 0.1298], ["Si", 0.003, 0.0003, 0.0862], ["Si", 0.2518, 0.2447, 0.0854], ["Si", 0.0058, 0.5001, 0.0875], ["Si", 0.249, 0.7474, 0.0866], ["Si", 0.4976, 0.0027, 0.0841], ["Si", 0.7468, 0.2511, 0.0866], ["Si", 0.5012, 0.5026, 0.0858], ["Si", 0.7493, 0.7481, 0.0863], ["Si", 0.1292, 0.3748, 0.0434], ["Si", 0.3748, 0.1266, 0.0377], ["Si", 0.1258, 0.8724, 0.0436], ["Si", 0.3714, 0.6238, 0.0412], ["Si", 0.6265, 0.3778, 0.0429], ["Si", 0.8799, 0.1349, 0.0426], ["Si", 0.6133, 0.865, 0.0404], ["Si", 0.8829, 0.6271, 0.046], ["Si", 0.9781, 0.2877, 0.9993], ["Si", 0.2576, 0.9791, 0.9983], ["Si", 0.9829, 0.7672, 0.0006], ["Si", 0.274, 0.4724, 0.9987], ["Si", 0.4912, 0.2734, 0.9969], ["Si", 0.7832, 0.9651, 0.014], ["Si", 0.4623, 0.7681, 0.9944], ["Si", 0.7731, 0.4919, 0.0046], ["Be", 0.2546, 0.4211, 0.7787], ["Be", 0.9923, 0.4796, 0.6442], ["O", 0.4044, 0.54, 0.5568], ["O", 0.2939, 0.1953, 0.5418], ["O", 0.9935, 0.0664, 0.8983], ["O", 0.2352, 0.7481, 0.9107], ["O", 0.7984, 0.4781, 0.8646], ["O", 0.8841, 0.2135, 0.6841], ["Be", 0.0687, 0.0957, 0.9393], ["Be", 0.1425, 0.6491, 0.9361], ["Be", 0.5183, 0.5557, 0.5263], ["O", 0.4717, 0.4413, 0.6294], ["O", 0.418, 0.8797, 0.8845], ["O", 0.4744, 0.687, 0.8501], ["O", 0.6626, 0.8588, 0.5624], ["Be", 0.2273, 0.4849, 0.9054], ["O", 0.4222, 0.0434, 0.7485], ["O", 0.451, 0.001, 0.5853], ["O", 0.2447, 0.4094, 0.7291], ["Be", 0.4578, 0.4423, 0.9002], ["Be", 0.8993, 0.111, 0.7181], ["O", 0.7752, 0.2142, 0.901], ["Al", 0.3046, 0.2288, 0.8684], ["Be", 0.6782, 0.4911, 0.6957], ["O", 0.0731, 0.1008, 0.5558], ["O", 0.4594, 0.0189, 0.6678], ["O", 0.5679, 0.2208, 0.9572], ["O", 0.2821, 0.7632, 0.4772], ["Be", 0.3196, 0.0699, 0.5638], ["O", 0.7347, 0.2861, 0.4824], ["O", 0.9939, 0.3482, 0.6206], ["Al", 0.3648, 0.8676, 0.5061], ["O", 0.4976, 0.7006, 0.9477], ["O", 0.6482, 0.5967, 0.5474], ["O", 0.5196, 0.5276, 0.4799], ["Al", 0.7265, 0.7303, 0.5308], ["O", 0.1618, 0.6439, 0.7354], ["O", 0.2284, 0.676, 0.5925], ["O", 0.999, 0.3766, 0.8826], ["Be", 0.0649, 0.3021, 0.8392], ["Be", 0.2224, 0.3041, 0.5581], ["O", 0.9901, 0.4014, 0.7364], ["Be", 0.3443, 0.7515, 0.6768], ["Be", 0.7264, 0.4843, 0.5559], ["O", 0.0997, 0.3534, 0.538], ["Be", 0.918, 0.8586, 0.5771], ["O", 0.5844, 0.0699, 0.8905], ["Al", 0.1198, 0.3086, 0.7239], ["O", 0.865, 0.9767, 0.552], ["Be", 0.5486, 0.1032, 0.5837], ["Be", 0.358, 0.98, 0.6274], ["Be", 0.8633, 0.886, 0.7395], ["Be", 0.7267, 0.9836, 0.5486], ["O", 0.1892, 0.7299, 0.8145], ["O", 0.9669, 0.8033, 0.7635], ["Be", 0.0453, 0.9099, 0.7846], ["O", 0.424, 0.7831, 0.5519], ["Be", 0.9236, 0.6113, 0.5704], ["Al", 0.1712, 0.1013, 0.509], ["O", 0.9633, 0.5523, 0.8047], ["O", 0.0318, 0.0753, 0.6396], ["O", 0.1528, 0.175, 0.8422], ["O", 0.96, 0.7248, 0.8537], ["O", 0.1998, 0.5241, 0.9571], ["O", 0.1736, 0.0237, 0.9586], ["O", 0.1329, 0.3811, 0.8025], ["Be", 0.6556, 0.4882, 0.8648], ["O", 0.4756, 0.9427, 0.4763], ["Al", 0.391, 0.7007, 0.8996], ["O", 0.2477, 0.064, 0.6127], ["O", 0.0037, 0.6062, 0.6115], ["Be", 0.9564, 0.6645, 0.6568], ["O", 0.5594, 0.6411, 0.7662], ["Be", 0.1469, 0.5887, 0.6167], ["O", 0.3854, 0.3785, 0.9819], ["O", 0.0416, 0.2369, 0.9543], ["O", 0.2356, 0.0481, 0.6944], ["O", 0.0595, 0.0306, 0.4752], ["Be", 0.0982, 0.1365, 0.7988], ["Be", 0.5623, 0.1186, 0.6652], ["O", 0.4544, 0.8093, 0.7109], ["O", 0.3077, 0.8444, 0.6418], ["Be", 0.2244, 0.5407, 0.7025], ["O", 0.3677, 0.8809, 0.9818], ["Be", 0.3743, 0.451, 0.593], ["O", 0.9933, 0.4248, 0.4685], ["O", 0.174, 0.2394, 0.4708], ["O", 0.7093, 0.5823, 0.971], ["Al", 0.6868, 0.0681, 0.7517], ["O", 0.7248, 0.9054, 0.753], ["Be", 0.7483, 0.2482, 0.686], ["Al", 0.9603, 0.3523, 0.565], ["O", 0.216, 0.3371, 0.8999], ["Be", 0.3691, 0.049, 0.7042], ["Be", 0.4783, 0.8269, 0.8382], ["O", 0.8413, 0.8602, 0.6254], ["O", 0.9205, 0.9744, 0.706], ["O", 0.0703, 0.8791, 0.6027], ["O", 0.9252, 0.2501, 0.8256], ["Be", 0.0764, 0.0338, 0.8579], ["Be", 0.8852, 0.4829, 0.7196], ["Be", 0.9372, 0.0958, 0.5483], ["Be", 0.1073, 0.0275, 0.5962], ["O", 0.8772, 0.8765, 0.9887], ["O", 0.8325, 0.1274, 0.7609], ["O", 0.3916, 0.2436, 0.8089], ["O", 0.5642, 0.45, 0.8253], ["Al", 0.9605, 0.5534, 0.8625], ["O", 0.6902, 0.3692, 0.6679], ["O", 0.566, 0.1888, 0.6232], ["Be", 0.059, 0.7395, 0.7274], ["O", 0.1755, 0.9297, 0.7662], ["Be", 0.8595, 0.0983, 0.8855], ["Be", 0.4609, 0.542, 0.6637], ["O", 0.3334, 0.0813, 0.8904], ["O", 0.9036, 0.5462, 0.6762], ["Be", 0.5217, 0.6724, 0.7209], ["O", 0.8034, 0.048, 0.8439], ["Be", 0.7064, 0.8439, 0.6133], ["O", 0.5769, 0.5866, 0.6863], ["Al", 0.72, 0.2418, 0.5342], ["Al", 0.6482, 0.0255, 0.8419], ["Al", 0.4724, 0.5799, 0.8094], ["O", 0.7699, 0.6977, 0.7948], ["Be", 0.9915, 0.2201, 0.6507], ["O", 0.8756, 0.7323, 0.5544], ["O", 0.1082, 0.5794, 0.8879], ["Al", 0.8502, 0.3249, 0.8693], ["O", 0.3254, 0.5392, 0.7914], ["Be", 0.6361, 0.1829, 0.9173], ["O", 0.0079, 0.0275, 0.8097], ["O", 0.1213, 0.6181, 0.4444], ["Be", 0.5101, 0.8816, 0.6707], ["O", 0.7538, 0.5047, 0.7371], ["O", 0.5954, 0.1115, 0.7962], ["Be", 0.4567, 0.0158, 0.896], ["Be", 0.0877, 0.3447, 0.4892], ["Be", 0.7023, 0.6007, 0.7687], ["O", 0.6217, 0.1132, 0.4457], ["O", 0.8823, 0.8831, 0.4462], ["Be", 0.0196, 0.4461, 0.7821], ["Al", 0.1236, 0.7441, 0.8661], ["Be", 0.1753, 0.1128, 0.6552], ["O", 0.1435, 0.5, 0.6575], ["Be", 0.1975, 0.807, 0.6098], ["O", 0.6133, 0.8756, 0.8275], ["O", 0.02, 0.7704, 0.6801], ["Be", 0.6031, 0.594, 0.9419], ["O", 0.6619, 0.361, 0.5692], ["Be", 0.2456, 0.8606, 0.8054], ["Be", 0.4832, 0.3317, 0.8335], ["O", 0.3454, 0.6111, 0.6806], ["O", 0.364, 0.3722, 0.4461], ["Be", 0.5149, 0.8623, 0.5801], ["O", 0.0332, 0.7115, 0.9575], ["O", 0.6529, 0.1416, 0.7016], ["O", 0.3878, 0.859, 0.7989], ["O", 0.8746, 0.3897, 0.9848], ["Be", 0.4564, 0.1373, 0.7855], ["Be", 0.2223, 0.6374, 0.7809], ["O", 0.5861, 0.5007, 0.9064], ["O", 0.4481, 0.3124, 0.8799], ["O", 0.3563, 0.5371, 0.897], ["Be", 0.1744, 0.0425, 0.7373], ["O", 0.1694, 0.9181, 0.857], ["O", 0.872, 0.2233, 0.5519], ["Al", 0.6001, 0.3474, 0.6215], ["Be", 0.9122, 0.6939, 0.8057], ["Be", 0.0862, 0.3226, 0.9166], ["Be", 0.1674, 0.3663, 0.6374], ["Be", 0.8829, 0.1171, 0.8083], ["Al", 0.9725, 0.9178, 0.6546], ["O", 0.1388, 0.2555, 0.6696], ["O", 0.2679, 0.9779, 0.5284], ["O", 0.2558, 0.3761, 0.5993], ["O", 0.7143, 0.7451, 0.4776], ["O", 0.5781, 0.8367, 0.6324], ["Be", 0.6959, 0.8176, 0.7935], ["O", 0.1132, 0.1653, 0.7514], ["Be", 0.3477, 0.6673, 0.5647], ["O", 0.8677, 0.4856, 0.5584], ["Be", 0.4246, 0.8997, 0.7556], ["Be", 0.2835, 0.9445, 0.8856], ["O", 0.6492, 0.1029, 0.5495]]}, "definitions": "The barrier for holes is the channel's valence edge less the insulator's, and that for electrons is the insulator's conduction edge less the channel's. By our own rule, the glass's valence edge passes over one filled level for every 20 anions, which in oxides usually puts it 0.2 to 0.7 eV under the highest, and with nitrogen can put it further. Its conduction edge passes over up to as many empty levels that are spread over fewer than ten atoms.", "run_times": ["r²SCAN and HSE06 on the channel's crystal in our DFT code (8 atoms): 26 s on 16 vCPUs (Intel Xeon).", "melt, quench and vibrations of the glass with PET-MAD, 6 runs (147 atoms): 2,526 to 6,368 s each on 4 vCPUs (AMD EPYC).", "r²SCAN relaxation of the glass in our DFT code, 6 runs (147 atoms): 114 to 233 s each on 16 vCPUs (AMD EPYC).", "levels of the glass in our DFT code, once with HSE06 and twice with dielectric-dependent PBE0, 6 runs (147 atoms): 139 to 283 s each on 16 vCPUs (AMD EPYC, Intel Xeon).", "melt and quench of the insulator on the channel with PET-MAD, 10 runs (272 atoms): 1,223 to 3,339 s each on 16 vCPUs (AMD EPYC, Intel Xeon).", "r²SCAN relaxation of the stack in our DFT code, 10 runs (272 atoms): 116 to 390 s each on 16 vCPUs (AMD EPYC, Intel Xeon)."]}